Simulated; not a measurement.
{"material": "P-3m1 Sb₂Te(0001) on P6/mmm TaB₂(10-11)", "family": "joints between two conductors", "design": {"substrate": "TaB2", "film": "Sb2Te", "fit": 1}, "method": "One abrupt interface between two stoichiometric slabs in vacuum, at 0 K, with the film strained to the substrate. Indices are on the axes of each space group's standard setting. Each crystal was relaxed beforehand in r²SCAN+rVV10 in VASP. The learned potential PET-MAD ranked its faces and endings, and with D3 chose the arrangement, and but for magnetic metals and some other magnets set the film's thinning and inner displacements and each slab's far face, which DFT holds as they are. r²SCAN+rVV10 in our DFT code (PAW, 480 eV, dipole correction) relaxed up to 6 Å on each side of the interface, and the same atoms of each slab alone, for up to three pairs of endings. The values are those of the pair with the highest work of separation less the cost of its two cuts, which is the potential's less what the bare slabs gain in DFT.", "check_against_measurements": {"summary": "The works were compared with published values for 30 pairs. The 6 pairs of solid elements, whose values rest on estimated surface energies, were 0.27 J/m² off (root mean square), but the 24 of a metal on a carbide, nitride or boride, mostly measured as liquid drops and then raised by 28% (the median by which the solid metals' calculated surface energies exceed their liquids' measured surface tensions), were 1.3 J/m² too high on average, and their differences hardly beat predicting none (1.15 against 1.26 J/m²). The work functions of 41 faces, nearly all of elements, were 0.31 eV off, and 0.11 eV too low on average. Works between other compounds, and the distance, are unchecked. About a fifth of the library was added after this comparison: most of its magnets, ordered alloys and semimetals, every crystal of over 24 atoms, and those with Pr, Nd or a noble gas.", "properties": {"work of separation": {"bar": "missed, with an error in a change of 1.18 J/m², against a bar of 0.45 and 1.44 for predicting no change", "least_change_taken_as_resolved": "1.45 J/m²"}, "contact potential": {"bar": "missed, with an error in a change of 0.41 eV, against a bar of 0.30 and 0.82 for predicting no change", "least_change_taken_as_resolved": "0.45 eV"}}}, "warnings": ["Nothing tests how far the two crystals would react in time, or whether this interface could be grown. Other faces, endings or oxygen contents can give very different values."], "caution": "Some of these results are doubtful; see the notes after them.", "substrate": {"formula": "TaB2", "space_group": "P6/mmm", "lattice_lengths_A": [3.082, 3.082, 3.31], "face": "(10-11)", "cells_in_the_ending": 1, "outer_planes_before_relaxing": "B, Ta at 0.3 Å, B at 0.7 Å, B at 2.1 Å", "on_the_relaxed_bare_face": "each element's outermost atom lies at a depth of 0.0 Å for B and 0.4 Å for Ta", "bare_work_function_eV": 4.5}, "film": {"formula": "Sb2Te", "space_group": "P-3m1", "lattice_lengths_A": [4.316, 4.316, 17.768], "face": "(0001)", "cells_in_the_ending": 1, "outer_planes_before_relaxing": "Sb, Sb at 1.5 Å", "on_the_relaxed_bare_face": "each element's outermost atom lies at a depth of 0.0 Å for Sb and 7.9 Å for Te", "note": "The lattice lengths are the unstrained crystal's, and the bare levels the strained film's.", "bare_work_function_eV": 4.46}, "fit": "4 cells of Sb₂Te(0001) on 5 of TaB₂(10-11), with [2-1-10] along [10-1-2], in 65.5 Å² and 126 atoms; the film is strained by +3.1% and −1.5% in the plane and −1.0% along its normal", "values": {"work_of_separation_J_per_m2": 0.88, "shortest_distance_across_A": 2.32, "contact_potential_eV": -0.04}, "standard_errors": {}, "definitions": {"work_of_separation_J_per_m2": "The energy to part the interface into two relaxed slabs, with the film still strained.", "shortest_distance_across_A": "The shortest distance between an atom of the substrate and one of the film.", "contact_potential_eV": "The film's work function less the substrate's, on the bare faces that join."}, "search": ["the learned potential PET-MAD, with D3's dispersion, relaxed 32 placings of 2 pairs of endings, and has a work of separation of 1.15 J/m² for this one", "TaB₂ ends, before relaxing and in one cell of its face, in B, Ta at 0.3 Å, B at 0.7 Å, B at 2.1 Å", "Sb₂Te ends, before relaxing and in one cell of its face, in Sb, Sb at 1.5 Å"], "other_endings": ["in the same DFT with Sb₂Te ending in Te, Sb at 1.7 Å, which ranks 0.17 J/m² behind: contact potential +0.07 eV and work of separation 0.71 J/m², with a bare work function of 4.57 eV for Sb₂Te and Te–B nearest across (its joined cell's furthest atom, of Te, moved 0.79 Å)"], "bonding": "shortest distance across 2.32 Å (Sb–B, the film's atom first); contacts within 1.17 times their covalent radii and 0.7 Å of both atoms' shortest: Sb–B 1.5 per nm² at 2.32 Å, Sb–Ta 6.1 per nm² at 2.90–2.94 Å", "structure": {"cell_A": [[0.0, 8.505, 0.0], [-7.705, -4.252, 0.0], [0.0, 0.0, 43.2]], "symbols": "B Ta B B Ta B B Ta B B Ta B B Ta B B Ta B B Ta B B Ta B B Ta B B Ta B B Ta B B Ta B B Ta B B Ta B B Ta B B Ta B B Ta B B Ta B B Ta B B Ta B B Ta B B Ta B B Ta B B Ta B B Ta B B Ta B B Ta B B Ta B B Ta B B Ta B Te Sb Te Sb Te Sb Sb Sb Sb Te Sb Te Sb Te Sb Sb Sb Sb Te Sb Te Sb Te Sb Sb Sb Sb Te Sb Te Sb Te Sb Sb Sb Sb", "substrate_atoms": 90, "positions_from_the_learned_potential_A": [[-6.16, 1.84, 7.49], [-4.62, 0.06, 7.9], [-4.62, 2.49, 7.77], [-4.62, 3.59, 9.53], [-6.16, 1.77, 9.89], [-6.16, 4.18, 10.21], [-4.62, 1.07, 11.6], [-4.62, 3.48, 11.94], [-6.16, 1.63, 12.29], [-6.16, 2.75, 13.68], [-4.62, 0.9, 14.02], [-4.62, 3.31, 14.37], [-6.17, 0.19, 15.76], [-6.17, 2.6, 16.07], [-4.63, 0.78, 16.44], [-4.62, 1.91, 17.99], [-6.14, 0.06, 18.11], [-6.17, 2.51, 18.44], [-3.08, 1.84, 7.49], [-1.54, 0.06, 7.9], [-1.54, 2.49, 7.77], [-1.54, 3.59, 9.53], [-3.08, 1.77, 9.89], [-3.08, 4.18, 10.21], [-1.54, 1.07, 11.6], [-1.54, 3.48, 11.94], [-3.08, 1.63, 12.29], [-3.08, 2.75, 13.68], [-1.54, 0.9, 14.02], [-1.54, 3.31, 14.37], [-3.08, 0.19, 15.76], [-3.08, 2.6, 16.08], [-1.54, 0.77, 16.44], [-1.55, 1.86, 17.99], [-3.1, 0.06, 18.07], [-3.08, 2.47, 18.45], [-4.62, -2.41, 7.49], [-3.08, 4.31, 7.9], [-3.08, 6.74, 7.77], [-3.08, -0.67, 9.53], [-4.62, -2.48, 9.89], [-4.62, -0.07, 10.21], [-3.08, 5.32, 11.6], [-3.08, -0.77, 11.94], [-4.62, 5.88, 12.29], [-4.62, -1.5, 13.68], [-3.08, 5.15, 14.02], [-3.08, -0.95, 14.37], [-4.62, 4.45, 15.76], [-4.62, -1.65, 16.08], [-3.08, 5.03, 16.46], [-3.09, 6.12, 18.02], [-4.65, 4.31, 18.12], [-4.62, -1.74, 18.47], [-7.7, -2.41, 7.49], [-6.16, 4.31, 7.9], [-6.16, -1.76, 7.77], [-6.16, -0.67, 9.53], [-7.7, -2.48, 9.89], [-7.7, -0.07, 10.21], [-6.16, -3.18, 11.6], [-6.16, -0.77, 11.94], [-7.7, -2.62, 12.29], [-0.0, 2.75, 13.68], [-6.16, -3.35, 14.02], [-6.17, -0.95, 14.37], [-0.0, 0.19, 15.75], [-0.0, 2.6, 16.09], [-6.16, 5.03, 16.44], [-6.17, -2.35, 18.01], [-7.69, -4.2, 18.08], [-0.0, 2.46, 18.46], [-1.54, 6.09, 7.49], [-7.7, 0.06, 7.9], [-7.7, 2.49, 7.77], [-7.7, 3.59, 9.53], [-1.54, 6.02, 9.89], [-1.54, -0.07, 10.21], [-7.7, 1.07, 11.6], [-7.7, 3.48, 11.94], [-1.54, 5.88, 12.29], [-1.54, 7.0, 13.68], [-0.0, 5.15, 14.02], [-0.0, 7.56, 14.37], [-1.54, 4.44, 15.76], [-1.54, 6.85, 16.11], [-0.01, 5.02, 16.45], [-7.7, 1.87, 18.0], [-1.54, 4.26, 18.1], [-1.55, 6.68, 18.55], [-0.38, 0.92, 35.71], [-6.77, 3.05, 34.05], [-1.58, 7.3, 32.1], [-0.23, 0.93, 30.2], [-6.64, 3.05, 28.53], [-1.54, 7.3, 26.01], [-0.27, 0.9, 24.49], [-6.51, 2.95, 22.43], [-1.27, 7.56, 20.67], [-0.38, 5.18, 35.71], [-6.77, -1.2, 34.05], [-1.58, 3.05, 32.1], [-0.23, 5.18, 30.2], [-6.64, -1.2, 28.53], [-1.54, 3.05, 26.01], [-0.2, 5.14, 24.52], [-6.6, -1.32, 22.37], [-1.39, 3.35, 20.86], [-4.23, -1.2, 35.71], [-2.92, 5.18, 34.05], [-5.44, 5.18, 32.1], [-4.08, -1.2, 30.2], [-2.79, 5.18, 28.53], [-5.4, 5.18, 26.01], [-4.09, -1.18, 24.51], [-2.73, 5.33, 22.44], [-5.15, 5.0, 20.9], [-4.23, 3.05, 35.71], [-2.92, 0.93, 34.05], [-5.44, 0.92, 32.1], [-4.08, 3.05, 30.2], [-2.79, 0.92, 28.53], [-5.4, 0.92, 26.01], [-4.07, 3.11, 24.44], [-2.79, 1.08, 22.11], [-5.44, 0.77, 20.82]], "relaxed_positions_A": [[-6.16, 1.84, 7.49], [-4.62, 0.06, 7.9], [-4.62, 2.49, 7.77], [-4.62, 3.59, 9.53], [-6.16, 1.77, 9.89], [-6.16, 4.18, 10.21], [-4.62, 1.07, 11.6], [-4.62, 3.48, 11.94], [-6.16, 1.63, 12.29], [-6.16, 2.75, 13.68], [-4.63, 0.91, 14.02], [-4.63, 3.32, 14.37], [-6.17, 0.22, 15.76], [-6.17, 2.63, 16.07], [-4.63, 0.8, 16.45], [-4.63, 1.94, 18.04], [-6.14, 0.12, 18.12], [-6.18, 2.54, 18.44], [-3.08, 1.84, 7.49], [-1.54, 0.06, 7.9], [-1.54, 2.49, 7.77], [-1.54, 3.59, 9.53], [-3.08, 1.77, 9.89], [-3.08, 4.18, 10.21], [-1.54, 1.07, 11.6], [-1.54, 3.48, 11.94], [-3.08, 1.63, 12.29], [-3.08, 2.75, 13.68], [-1.55, 0.91, 14.02], [-1.55, 3.31, 14.38], [-3.08, 0.22, 15.76], [-3.09, 2.64, 16.07], [-1.55, 0.8, 16.46], [-1.55, 1.89, 18.02], [-3.11, 0.1, 18.08], [-3.09, 2.51, 18.47], [-4.62, -2.41, 7.49], [-3.08, 4.31, 7.9], [-3.08, 6.74, 7.77], [-3.08, -0.67, 9.53], [-4.62, -2.48, 9.89], [-4.62, -0.07, 10.21], [-3.08, 5.32, 11.6], [-3.08, -0.77, 11.94], [-4.62, 5.88, 12.29], [-4.62, -1.5, 13.68], [-3.08, 5.15, 14.02], [-3.08, -0.94, 14.39], [-4.63, 4.47, 15.77], [-4.62, -1.63, 16.08], [-3.09, 5.05, 16.48], [-3.1, 6.15, 18.06], [-4.66, 4.36, 18.14], [-4.63, -1.71, 18.47], [-7.7, -2.41, 7.49], [-6.16, 4.31, 7.9], [-6.16, -1.76, 7.77], [-6.16, -0.67, 9.53], [-7.7, -2.48, 9.89], [-7.7, -0.07, 10.21], [-6.16, -3.18, 11.6], [-6.16, -0.77, 11.94], [-7.7, -2.62, 12.29], [0.0, 2.75, 13.68], [-6.16, -3.35, 14.01], [-6.17, -0.94, 14.38], [-0.01, 0.22, 15.77], [0.0, 2.64, 16.08], [-6.16, 5.05, 16.45], [-6.18, -2.32, 18.07], [-7.7, -4.14, 18.1], [-0.01, 2.51, 18.49], [-1.54, 6.09, 7.49], [-7.7, 0.06, 7.9], [-7.7, 2.49, 7.77], [-7.7, 3.59, 9.53], [-1.54, 6.02, 9.89], [-1.54, -0.07, 10.21], [-7.7, 1.07, 11.6], [-7.7, 3.48, 11.94], [-1.54, 5.88, 12.29], [-1.54, 7.0, 13.68], [-0.0, 5.16, 14.02], [-0.01, 7.57, 14.38], [-1.55, 4.47, 15.76], [-1.55, 6.87, 16.1], [-0.01, 5.05, 16.47], [-7.71, 1.9, 18.0], [-1.54, 4.3, 18.13], [-1.56, 6.7, 18.57], [-0.43, 0.8, 35.9], [-6.82, 2.93, 34.24], [-1.64, 7.18, 32.29], [-0.28, 0.8, 30.39], [-6.69, 2.93, 28.72], [-1.6, 7.18, 26.2], [-0.29, 0.8, 24.7], [-6.5, 2.89, 22.51], [-1.08, 7.65, 20.62], [-0.43, 5.06, 35.9], [-6.82, -1.32, 34.24], [-1.64, 2.93, 32.29], [-0.28, 5.06, 30.39], [-6.69, -1.32, 28.72], [-1.6, 2.93, 26.2], [-0.24, 5.05, 24.72], [-6.62, -1.47, 22.38], [-1.44, 3.41, 20.92], [-4.28, -1.32, 35.9], [-2.97, 5.06, 34.24], [-5.49, 5.06, 32.29], [-4.13, -1.32, 30.39], [-2.84, 5.05, 28.72], [-5.45, 5.05, 26.2], [-4.16, -1.28, 24.7], [-2.75, 5.32, 22.57], [-5.09, 4.93, 20.99], [-4.28, 2.93, 35.9], [-2.97, 0.8, 34.24], [-5.49, 0.8, 32.29], [-4.13, 2.93, 30.39], [-2.84, 0.8, 28.72], [-5.45, 0.8, 26.2], [-4.09, 3.02, 24.58], [-2.8, 1.02, 21.92], [-5.52, 0.71, 20.88]], "largest_force_eV_per_A": 0.05}, "notes_on_the_results": {"warnings": ["Sb₂Te has few states at its Fermi level, which its faces, strain or doping can therefore move, and it's calculated without spin–orbit coupling."]}, "run_times": ["structure search with the learned potential PET-MAD and D3 (126 atoms): 305 s on 16 vCPUs (AMD EPYC).", "r²SCAN+rVV10 relaxation of a slab in our DFT code, 5 runs (36 to 126 atoms): 22 to 206 s each on 16 vCPUs (AMD EPYC, Intel Xeon).", "r²SCAN+rVV10 single point of a slab in our DFT code, 2 runs (126 atoms): 470 to 566 s each on 60 vCPUs (Intel Xeon).", "r²SCAN+rVV10 single point of a slab in our DFT code, 3 runs (36 to 90 atoms): 88 to 121 s each on 16 vCPUs (AMD EPYC, Intel Xeon)."]}